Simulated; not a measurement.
{"formula": "VCo2Zn", "space_group": "P4/mmm", "property": "orbital make-up of the electronic states", "method": {"name": "r²SCAN, with Löwdin's projections of the states", "program": "our DFT code", "known_error": "In our tests on 61 crystals, our DFT code and VASP agreed within 0.05 eV on a centre and 1 point on a share nine times in ten, but another choice of orbitals often changes a share by 10 to 60% of itself, and typically moves a centre by 0.1 eV, or by 0.3 for an early metal's d and 0.7 for a metal's p."}, "notes": ["Our DFT code projects the states on free atoms' orbitals, made orthogonal by Löwdin's method, and our own script averages over energy, so counts and shares are approximate.", "A shell's centre is the mean energy of the middle 80% of its filled states, over all its element's atoms, and its marks are the means around their 10% and 90% points. Its count includes its share of the bonds, so a formally empty shell has one too.", "In our tests against measurement (in arXiv:1505.05245 and arXiv:2007.11150), r²SCAN put the d states of Zn and Cd 1.6 to 3.2 eV too high.", "Energies are from the Fermi level, and states are counted down to −12 eV, or −17 for V 3d and Zn 3d. A shell may have gaps between its marks, so its centre is a mean and needn't be a level. Weight in a distant band can pull a mark far out, and the centre too.", "Densities of states are of both spins, and are converged to about 5%, except beside narrow peaks and in dips. Those at the Fermi level are averaged over about 0.1 eV, so beside a steep edge they take in its tail.", "The rest of the states lies in shells that aren't named, such as most elements' outer s, or in no orbital, as between the atoms. Most metals' empty p shells aren't projected on, so their neighbours' counts and shares take in part of that weight.", "The remaining notes are on the crystal's structure and ground state.", "r²SCAN puts the magnetic metals Cr, Fe and Co too low in energy beside many of their compounds, so one that has been made can seem unstable, most of all where that element is among its competing phases.", "r²SCAN can give a metal moments that are too large, or that the real one lacks, and can choose the wrong order."], "caution": "The crystal's structure or ground state is in some doubt; see the notes after the results.", "structure": {"cell": {"a": 2.862, "c": 5.765}, "sites": [["V", "1a", 0, 0, 0], ["Co", "2h", 0.5, 0.5, 0.237], ["Zn", "1b", 0, 0, 0.5]], "relaxed_in": "r²SCAN", "starting_structure": "a calculated one from the Open Quantum Materials Database"}, "values": {"filled_shells": {"V 3d": {"electrons_per_atom": 4.0, "centre_eV": -2.49, "lower_mark_eV": -4.3, "upper_mark_eV": -0.6}, "Co 3d": {"electrons_per_atom": 7.9, "centre_eV": -2.35, "lower_mark_eV": -4.1, "upper_mark_eV": -0.9}, "Zn 3d": {"electrons_per_atom": 10.0, "centre_eV": -7.28, "lower_mark_eV": -7.6, "upper_mark_eV": -6.6}}, "states_at_the_fermi_level_per_eV_per_atom": 0.61, "mean_states_per_eV_per_atom_in_ranges_from_the_fermi_level": {"−1.5 to 0 eV": 0.96, "−0.3 to 0 eV": 0.57, "0 to 0.3 eV": 0.5, "0 to 1.5 eV": 1.01}, "shares_at_the_fermi_level_percent": {"V 3d": 44, "Co 3d": 41, "the rest": 14}, "states_at_the_fermi_level_per_eV_per_atom_of_its_element": {"V 3d": 1.07, "Co 3d": 0.5, "Zn 3d": 0.012}}, "ground_state": {"method": "r²SCAN", "program": "our DFT code", "energy_above_hull_meV_per_atom": 42, "magnetic_order": "antiferromagnetic"}, "notes_on_the_results": {"notes": ["Within 1.5 eV of the Fermi level the density of states, per eV and atom and averaged over about 0.1 eV, is highest (1.71) at +1.15 eV. Within 1.5 eV of the Fermi level it is lowest (0.38) at −0.30 eV.", "The remaining notes are on the crystal's structure and ground state.", "The crystal lies 42 meV per atom above another structure of this formula, one from the Materials Project in space group Fm-3m.", "In its magnetic order, a distortion strains the crystal by up to 2.0%, which is averaged out in the structure that is given."]}, "run_times": {"this_property": ["Our DFT code, r²SCAN single point with density of states (8 atoms, 504 k-points, 3,168-point k-mesh for the density of states, spin-polarised): 59 s on 16 vCPUs (AMD EPYC)."]}}